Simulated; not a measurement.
{"formula": "AgCuIn2Te2Se2", "space_group": "C2", "property": "orbital make-up of the electronic states", "method": {"name": "r²SCAN+rVV10, with Löwdin's projections of the states", "program": "our DFT code", "known_error": "In our tests on 61 crystals, our DFT code and VASP agreed within 0.05 eV on a centre and 1 point on a share nine times in ten, but another choice of orbitals often changes a share by 10 to 60% of itself, and typically moves a centre by 0.1 eV, or by 0.3 for an early metal's d and 0.7 for a metal's p."}, "notes": ["Our DFT code projects the states on free atoms' orbitals, made orthogonal by Löwdin's method, and our own script averages over energy, so counts and shares are approximate.", "A shell's centre is the mean energy of the middle 80% of its filled states, over all its element's atoms, and its marks are the means around their 10% and 90% points. Its count includes its share of the bonds, so a formally empty shell has one too.", "Energies are from the valence-band top, and states are counted down to −12 eV, or −17 for In 5s, In 5p, Te 5s, Te 5p and Se 4p. A shell may have gaps between its marks, so its centre is a mean and needn't be a level. Weight in a distant band can pull a mark far out, and the centre too.", "The shares of the highest filled and the lowest empty state are means over any states that are degenerate with them. Those within 0.3 eV can differ, since a flatter band nearby can outweigh that state.", "The rest of the states lies in shells that aren't named, such as most elements' outer s, or in no orbital, as between the atoms. At the lowest empty state it is so large that the named shells are a poor description. Most metals' empty p shells aren't projected on, so their neighbours' counts and shares take in part of that weight.", "These states are calculated without spin–orbit coupling, which would split In 5p, Se 4p and Te 5p, and could mix or swap the make-up of the band edges.", "The remaining notes are on the crystal's structure and ground state.", "The ground state's two gaps alone don't show whether spin–orbit coupling has inverted the bands.", "r²SCAN+rVV10 puts Cu's and Ag's filled d levels too high, so such a compound's gap is typically 0.6 to 1.1 eV too narrow, and can close.", "With spin–orbit coupling a gap in r²SCAN+rVV10 is usually too narrow, unless the bands are inverted, so it needn't be nearer the real one than the gap without."], "caution": "Some of these results are doubtful; see the notes after them.", "values": {"filled_shells": {"Ag 4d": {"electrons_per_atom": 9.9, "centre_eV": -3.84, "lower_mark_eV": -4.6, "upper_mark_eV": -2.1}, "Cu 3d": {"electrons_per_atom": 9.8, "centre_eV": -1.88, "lower_mark_eV": -3.3, "upper_mark_eV": -0.8}, "In 5s": {"electrons_per_atom": 1.1, "centre_eV": -6.36, "lower_mark_eV": -11.9, "upper_mark_eV": -3.1}, "In 5p": {"electrons_per_atom": 1.6, "centre_eV": null, "lower_mark_eV": null, "upper_mark_eV": -1.5}, "Te 5s": {"electrons_per_atom": 1.7, "centre_eV": -11.45, "lower_mark_eV": -11.9, "upper_mark_eV": -7.7}, "Te 5p": {"electrons_per_atom": 4.5, "centre_eV": -2.9, "lower_mark_eV": -5.4, "upper_mark_eV": -0.6}, "Se 4p": {"electrons_per_atom": 4.7, "centre_eV": -3.38, "lower_mark_eV": -5.7, "upper_mark_eV": -1.1}}, "shares_within_0.3_eV_of_the_valence_band_top_percent": {"Te 5p": 37, "Se 4p": 25, "Cu 3d": 25, "Ag 4d": 7, "In 5p": 2, "Te 5s": 1, "the rest": 3}, "shares_within_0.3_eV_of_the_conduction_band_bottom_percent": {"In 5s": 27, "Se 4p": 13, "Te 5p": 11, "Te 5s": 8, "In 5p": 4, "Cu 3d": 3, "Ag 4d": 1, "the rest": 34}, "shares_of_the_highest_filled_state_percent": {"Te 5p": 42, "Se 4p": 25, "Cu 3d": 22, "Ag 4d": 7, "In 5p": 1, "Te 5s": 1, "the rest": 2}, "shares_of_the_lowest_empty_state_percent": {"In 5s": 31, "Te 5s": 10, "Se 4p": 8, "Te 5p": 7, "In 5p": 3, "the rest": 40}}, "structure": {"cell": {"a": 8.601, "b": 12.199, "c": 6.129, "beta": 134.61}, "sites": [["Ag", "2a", 0, 0, 0], ["Cu", "2b", 0, 0.2777, 0.5], ["In", "2a", 0, 0.5087, 0], ["In", "2b", 0, 0.7693, 0.5], ["Te", "4c", 0.2241, 0.147, 0.9607], ["Se", "4c", 0.2337, 0.3841, 0.4907]], "relaxed_in": "r²SCAN+rVV10", "starting_structure": "a calculated one from the Materials Project"}, "ground_state": {"method": "r²SCAN+rVV10", "program": "our DFT code", "energy_above_hull_meV_per_atom": 26, "magnetic_order": "none"}, "notes_on_the_results": {"notes": ["Part of In 5p lies far down, among the s bands, which pull its lower mark down to −12.7 eV, and can pull its centre too, which comes out at −5.17 eV, so neither is given as a value.", "At the conduction-band bottom the band is so light that few k-points lie near it, so the shares within 0.3 eV of it may be off by 10 points."]}, "run_times": {"this_property": ["Our DFT code, r²SCAN+rVV10 single point with density of states (8 atoms, 6×6×6 k-mesh, 10×10×10 k-mesh for the density of states): 64 s on 16 vCPUs (Intel Xeon)."]}}